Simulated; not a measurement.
{"formula": "Rb2CoF4", "space_group": "I4/mmm", "property": "electronic permittivity and Born charges", "method": {"name": "HSE06 perturbation theory, with the ions held, on the structure from r²SCAN+U (U = 2.3 eV on Co), in its magnetic order and averaged over that order's domains", "program": "dft", "known_error": "In our tests of HSE06 on 15 magnetic insulators, beside four in which it gave no value or didn't finish, the electronic permittivity was typically 6% from the measured one, and no crystal's mean error was much over 10%, except in two compounds of Eu, whose values were 20 and 51% too high."}, "notes": ["The indices and the reflectance, at normal incidence, hold well below the gap and above the vibrations, and the polarisability is by Clausius and Mossotti's relation. A single permittivity is a mean over directions, and the single index and the reflectance follow from the mean electronic permittivity. The principal indices are listed lowest first, and the birefringence is their spread.", "Tensors have x along a and y in the plane of a and b, and a Born tensor is that of the atom at its site's listed position, with a row for each direction of the field. An element's sites are numbered in the structure's order.", "The structure's stability wasn't tested in HSE06.", "The remaining notes are on the crystal's structure and ground state.", "In our tests on five chlorides and bromides, the gap in r²SCAN with a U was up to 1.5 eV too narrow. We have tested no fluoride, whose gap may be several eV too narrow.", "r²SCAN+U can choose the wrong magnetic order, or give one to a crystal that really has none."], "values": {"electronic_permittivity": 2.18, "refractive_index": 1.48, "principal_refractive_indices": [1.469, 1.478, 1.478], "birefringence": 0.01, "reflectance_below_the_gap": 0.037, "electronic_polarisability_Å3_per_formula_unit": 7.89, "electronic_permittivity_tensor": [[2.19, 0, 0], [0, 2.19, 0], [0, 0, 2.16]], "born_charges_e": [{"site": "Rb", "mean": 1.24, "tensor": [[1.23, 0, 0], [0, 1.23, 0], [0, 0, 1.26]]}, {"site": "Co", "mean": 2.18, "tensor": [[2.24, 0, 0], [0, 2.24, 0], [0, 0, 2.06]]}, {"site": "F1", "mean": -1.17, "tensor": [[-0.93, 0, 0], [0, -1.74, 0], [0, 0, -0.85]]}, {"site": "F2", "mean": -1.16, "tensor": [[-1.01, 0, 0], [0, -1.01, 0], [0, 0, -1.44]]}]}, "structure": {"cell": {"a": 4.137, "c": 13.717}, "sites": [["Rb", "4e", 0, 0, 0.3539], ["Co", "2a", 0, 0, 0], ["F", "4c", 0, 0.5, 0], ["F", "4e", 0, 0, 0.148]], "relaxed_in": "r²SCAN+U (U = 2.3 eV on Co)", "starting_structure": "a calculated one from the Materials Project"}, "ground_state": {"method": "r²SCAN+U", "program": "dft", "energy_above_hull_meV_per_atom": 0, "magnetic_order": "antiferromagnetic"}, "run_times": {"this_property": ["HSE06 single point (14 atoms, 18 k-points, spin-polarised): 2.2 min on 16 vCPUs (AMD EPYC).", "HSE06 DFPT permittivity and Born charges with their ground state (14 atoms, 18 k-points, further k-points of its own for the field's response, spin-polarised): 2.3 min on 16 vCPUs (AMD EPYC).", "Together these used 72 vCPU-minutes."]}}